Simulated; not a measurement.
{"formula": "ScAlF6", "space_group": "Fm-3m", "property": "Seebeck coefficient against doping and temperature", "of": {"carriers": "holes"}, "method": {"name": "Boltzmann equation at a constant relaxation time, on HSE06's bands with spin–orbit coupling, as our own script fitted them to its levels and r²SCAN's", "program": "The DFT code and BoltzTraP2 26.3.1", "known_error": "In our only tests with gaps over 1 eV in r²SCAN, on three oxides and TiCoSb, whose gaps reach 2.2 eV, it fell short of all 14 measured coefficients, typically by a third."}, "notes": ["BoltzTraP2 interpolated the bands from 54 k-points that symmetry leaves distinct, and misses further points near the edges by about 1 meV.", "Each mass is that of one parabolic band with as many holes and the same conductivity or Seebeck coefficient.", "While one sign of carrier conducts, the coefficient depends on how the relaxation time changes with energy, and not on its length. The second set of values has scattering in proportion to the density of states, which in doped crystals missed measurements by more, nearly always falling short, and sometimes had the wrong sign.", "Doping only moves the Fermi level in the static crystal's bands, which is crude at 10²¹ per cm³. Phonon drag and polarons are left out, and whether the crystal can be so doped or so heated isn't calculated.", "The remaining notes are on the crystal's structure and ground state.", "The gap of a halide in r²SCAN is typically 25 to 35% too narrow, by our tests."], "caution": "Some of these results are doubtful; see the notes after them.", "values": {"net_doping_per_cm3": [1e+18, 1e+19, 1e+20, 1e+21], "seebeck_coefficient_microvolt_per_K": {"300 K": [813, 615, 417, 220], "600 K": [867, 669, 470, 271], "900 K": [893, 695, 497, 298]}, "seebeck_coefficient_with_scattering_by_density_of_states_microvolt_per_K": {"300 K": [792, 594, 397, 209], "600 K": [858, 659, 461, 263], "900 K": [886, 688, 489, 290]}, "conductivity_over_relaxation_time_1e18_per_ohm_m_s": {"300 K": [0.0079, 0.079, 0.79, 7.9], "600 K": [0.0075, 0.075, 0.75, 7.5], "900 K": [0.0068, 0.068, 0.68, 6.8]}, "fermi_level_below_the_valence_band_top_eV": {"300 K": [-0.18, -0.12, -0.06, 0.01], "600 K": [-0.41, -0.29, -0.17, -0.05], "900 K": [-0.65, -0.48, -0.3, -0.11]}, "conductivity_mass_in_electron_masses": {"300 K": [3.6, 3.6, 3.6, 3.6], "600 K": [3.7, 3.7, 3.7, 3.8], "900 K": [4.1, 4.1, 4.1, 4.2]}, "seebeck_mass_in_electron_masses": {"300 K": [12, 12, 12, 11], "600 K": [9.0, 9.0, 9.0, 8.7], "900 K": [7.4, 7.4, 7.4, 7.2]}, "highest_power_factor_over_relaxation_time_1e10_W_per_m_K2_s": {"300 K": 38, "600 K": 55, "900 K": 60}, "doping_at_that_power_factor_per_cm3": {"300 K": 1e+21, "600 K": 1e+21, "900 K": 1e+21}, "seebeck_coefficient_at_that_power_factor_microvolt_per_K": {"300 K": 220, "600 K": 271, "900 K": 298}, "gap_of_these_bands_eV": 9.2}, "structure": {"cell": {"a": 7.626}, "sites": [["Sc", "4a", 0, 0, 0], ["Al", "4b", 0.5, 0.5, 0.5], ["F", "24e", 0.2636, 0, 0]], "relaxed_in": "r²SCAN", "starting_structure": "a calculated one, made by putting other elements into a structure from the Materials Project or the Crystallography Open Database and relaxing it with the learned potential PET-OMat"}, "ground_state": {"method": "r²SCAN", "program": "dft", "energy_above_hull_meV_per_atom": 0, "magnetic_order": "none"}, "notes_on_the_results": {"notes": ["The bands are r²SCAN's, corrected by a fit to HSE06's own levels at 54 k-points. Near the edges the fit misses a point that is left out of it by about 2 meV, on average.", "The bands have a gap of 9.20 eV, against a gap of 7.32 eV in r²SCAN with spin–orbit coupling.", "Within 0.3 eV of their top, the valence bands have maxima at Γ (one valley, shared by 2 bands) and at Γ (one valley, 0.04 eV lower).", "The highest power factor is sought among the dopings of 10¹⁷ to 10²¹ per cm³ that give the coefficient the carriers' own sign, and leave the Fermi level within 0.5 eV of the gap. At 300, 600 and 900 K it is still rising at one of those limits."]}, "run_times": {"this_property": ["r²SCAN+SOC single point with band energies, 2 runs (8 atoms, 5×5×5 k-mesh): 7 s (bands at 8 k-points) and 12 s (bands at 20 k-points) on 4 vCPUs (AMD EPYC).", "r²SCAN+SOC single point with band energies (8 atoms, 5×5×5 k-mesh, bands at 54 k-points): 5 s on 16 vCPUs (AMD EPYC).", "Gaussian-process model of a hybrid's correction to the bands, 3 runs: 1 to 2 s each on 4 vCPUs, summing to 5 s.", "HSE06+SOC single point with band energies, 2 runs (8 atoms, 4×4×4 k-mesh, light settings): 32 s (bands at 26 k-points) and 32 s (bands at 20 k-points) on 16 vCPUs (AMD EPYC).", "BoltzTraP2, band interpolation and Boltzmann transport (8 atoms, 12 bands, 54 irreducible k-points): 11 s on 4 vCPUs (AMD EPYC).", "BoltzTraP2, band interpolation and search for valleys (8 atoms, 12 bands, 54 irreducible k-points): 3 s on 4 vCPUs (AMD EPYC).", "Together these used 21 vCPU-minutes."]}}